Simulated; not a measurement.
{"formula": "C10H18N8O14U", "space_group": "P-1", "property": "band gap", "method": {"name": "HSE06, without phonons or spin–orbit coupling, but for the values that name the coupling", "program": "dft", "known_error": ""}, "notes": ["The change that spin–orbit coupling makes to the gap is from HSE06 made self-consistent with it.", "Coordinates of k are in the reciprocal axes of the conventional cell."], "values": {"band_gap_eV": 3.65, "gap_type": "direct", "valence_top_at": "zone-boundary point k = (−0.5, 0.5, 0.5)", "conduction_bottom_at": "zone-boundary point k = (−0.5, 0.5, 0.5)", "least_direct_gap_eV": 3.65, "band_gap_with_spin_orbit_eV": 3.46, "least_direct_gap_with_spin_orbit_eV": 3.46}, "structure": {"cell": {"a": 7.981, "b": 8.262, "c": 8.458, "alpha": 91.32, "beta": 98.99, "gamma": 111.52}, "sites": [["U", "1a", 0, 0, 0], ["C", "2i", 0.027, 0.5907, 0.3], ["C", "2i", 0.0428, 0.2536, 0.5255], ["C", "2i", 0.2013, 0.3592, 0.6212], ["C", "2i", 0.2793, 0.5788, 0.8602], ["C", "2i", 0.2921, 0.812, 0.477], ["O", "2i", 0.0906, 0.8951, 0.1508], ["O", "2i", 0.1325, 0.2806, 0.1563], ["O", "2i", 0.2011, 0.9391, 0.826], ["O", "2i", 0.3203, 0.1855, 0.9679], ["O", "2i", 0.3497, 0.2445, 0.3265], ["O", "2i", 0.3693, 0.5041, 0.2663], ["O", "2i", 0.4913, 0.0956, 0.8396], ["N", "2i", 0.0972, 0.7116, 0.4243], ["N", "2i", 0.1538, 0.4551, 0.729], ["N", "2i", 0.2896, 0.3436, 0.2528], ["N", "2i", 0.3447, 0.075, 0.8762], ["H", "2i", 0.0174, 0.1597, 0.4255], ["H", "2i", 0.1051, 0.5416, 0.2327], ["H", "2i", 0.2031, 0.6382, 0.921], ["H", "2i", 0.3171, 0.8499, 0.605], ["H", "2i", 0.3425, 0.3783, 0.6215], ["H", "2i", 0.3407, 0.5097, 0.9441], ["H", "2i", 0.3311, 0.9274, 0.41], ["H", "2i", 0.3682, 0.7317, 0.4528], ["H", "2i", 0.3857, 0.6796, 0.8124]], "relaxed_in": "r²SCAN+rVV10", "starting_structure": "a measured one from the Crystallography Open Database"}, "ground_state": {"method": "r²SCAN+rVV10", "program": "dft", "energy_above_hull_meV_per_atom": 487, "band_gap_eV": 2.22, "band_gap_with_spin_orbit_eV": 2.03, "magnetic_order": "none"}, "notes_on_the_results": {"notes": ["The valence bands are as high at the zone-boundary point k = (0.5, −0.5, 0), to within 0.01 eV.", "A uranyl group also absorbs light from about 2.5 eV (Skrodzki et al., 2018, Sci. Rep. 8, 11629), by an excitation within the group, which a band gap leaves out."]}, "run_times": {"this_property": ["HSE06 single point with band energies (51 atoms, 3×3×3 k-mesh, bands at 8 k-points): 5.7 min on 32 vCPUs (Intel Xeon).", "HSE06 single point with band energies (51 atoms, 8 k-points, bands at 1 k-point): 1.7 min on 16 vCPUs (AMD EPYC).", "HSE06+SOC single point with band energies (51 atoms, 8 k-points, bands at 1 k-point): 14 min on 32 vCPUs (Intel Xeon).", "Together these used 11 vCPU-hours."]}}